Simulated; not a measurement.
{"material": "amorphous Ge₄₃Se₃₆Te₂₁", "nominal_atomic_percent": {"Ge": 43.0, "Se": 36.0, "Te": 21.0}, "how_its_cells_were_made": "A learned potential (a NEP) cooled 6 melts of about 100 atoms (starting temperature 1200 K) at 0.7 K/ps, under 0.3 GPa, and another, PET-MAD, annealed them. VASP, in r²SCAN+rVV10 without spin, then relaxed each glass's atoms and volume at 0 K. The melts were cooled under a load, which was chosen to bring six trial glasses near their measured densities. So fast a quench leaves more disorder than a real glass has, and the composition may really crystallise or unmix.", "cell": "Number 2 of 6. One cell's values scatter about the glass's.", "atoms_in_the_cell": {"Ge": 43, "Se": 36, "Te": 21}, "structure": {"method": "A learned potential's quench, last relaxed in r²SCAN+rVV10 by our DFT code.", "cubic_cell_side_angstrom": 14.245, "positions_angstrom": {"Ge": [[0.64, 9.27, 10.45], [7.61, 9.38, 10.16], [10.18, 13.91, 3.03], [13.5, 9.57, 13.76], [13.48, 6.15, 11.26], [13.26, 2.73, 1.73], [5.55, 13.52, 1.76], [0.07, 3.79, 5.34], [2.46, 0.94, 12.74], [7.52, 5.09, 3.31], [13.12, 6.05, 13.71], [7.28, 3.5, 13.49], [8.43, 12.31, 12.04], [5.9, 1.31, 11.18], [7.16, 9.45, 14.1], [5.75, 1.37, 3.48], [3.13, 13.73, 4.89], [6.12, 9.16, 3.94], [0.06, 2.37, 10.7], [10.47, 1.29, 13.87], [9.27, 11.17, 9.1], [4.67, 3.59, 13.83], [7.41, 2.37, 7.25], [4.06, 2.66, 8.86], [10.36, 10.79, 5.4], [1.92, 11.49, 7.12], [4.35, 7.24, 1.72], [12.36, 5.27, 4.62], [3.13, 6.03, 3.73], [8.34, 11.31, 1.55], [12.76, 12.32, 7.82], [13.91, 12.91, 12.05], [12.14, 4.94, 8.08], [10.72, 2.37, 6.17], [2.37, 10.62, 3.4], [0.09, 7.82, 2.67], [7.18, 5.32, 10.11], [6.69, 5.91, 5.65], [6.12, 7.6, 12.5], [10.02, 4.95, 1.47], [1.31, 6.25, 8.22], [7.89, 7.75, 6.87], [13.91, 13.22, 4.48]], "Se": [[6.15, 4.44, 7.51], [4.26, 9.71, 2.0], [11.76, 7.96, 14.06], [5.42, 7.1, 10.17], [10.51, 11.42, 2.75], [1.35, 5.36, 10.44], [9.82, 13.16, 10.34], [3.89, 11.51, 5.46], [4.17, 6.67, 13.63], [13.44, 6.76, 7.3], [8.79, 2.75, 1.1], [1.3, 8.89, 12.74], [12.75, 8.24, 10.38], [12.06, 0.44, 1.44], [11.65, 4.2, 13.8], [4.61, 0.99, 13.75], [12.28, 11.43, 12.94], [11.34, 10.36, 8.18], [6.78, 7.3, 2.21], [0.63, 2.22, 3.73], [14.21, 10.04, 1.76], [11.32, 3.58, 3.24], [8.18, 2.12, 11.75], [12.7, 0.51, 11.28], [4.89, 3.66, 11.0], [9.02, 10.03, 12.52], [1.25, 14.0, 6.38], [1.68, 8.08, 4.4], [4.38, 1.35, 5.47], [6.89, 12.13, 3.35], [12.18, 7.42, 3.6], [9.5, 2.23, 8.35], [4.67, 7.23, 5.34], [10.59, 5.32, 6.29], [5.99, 0.93, 8.57], [1.37, 13.27, 13.66]], "Te": [[11.46, 4.6, 10.59], [8.04, 1.91, 4.75], [8.05, 11.91, 6.8], [5.11, 11.16, 13.49], [1.03, 3.0, 13.25], [11.44, 13.87, 5.57], [0.85, 5.81, 1.19], [0.87, 11.81, 9.98], [2.38, 8.62, 8.54], [8.22, 5.89, 12.82], [6.02, 12.08, 11.05], [9.09, 8.5, 4.71], [6.3, 9.82, 7.45], [2.3, 4.53, 6.51], [13.22, 2.6, 7.46], [8.38, 13.66, 0.05], [2.34, 0.75, 10.1], [9.22, 7.28, 9.02], [5.19, 3.86, 2.59], [13.88, 10.74, 5.84], [2.8, 13.48, 2.37]]}}, "density": {"method": "The volume that VASP's r²SCAN+rVV10 gave after the learned potential's quench.", "known_error": "It was about 4% under the measured density in 32 chalcogenide glasses and films.", "g_per_cm3": 4.97}, "thermal_conductivity": {"method": "Calculated by the harmonic theory of Allen and Feldman, in r²SCAN+rVV10 without spin, by our plane-wave PAW DFT code. That relaxed the cell's atoms again at its volume, to 0.003 eV/Å, and found its force constants by perturbation theory, at 300 eV and Γ. They were interpolated to 4×4×4 wavevectors, with the long-ranged forces of the Born charges. A mode's diffusivity sums its couplings to the others by the heat flux, and we gave that sum's delta function a Gaussian's standard deviation of 0.37 meV, which is four spacings of the lower half of the modes. The modes have Bose–Einstein statistics, and the structure is frozen at every temperature. Anharmonicity, the long free paths of sound waves, any electrons' heat and a film's interfaces are left out.", "known_error": "It usually reads low, and it failed its check on changes. For about 35 chalcogenide glasses and films at room temperature, it gave a median of about 0.75 of the measured value, and 0.6 to 1.15 for eight in ten. Most bulk selenides read about 0.7, as did Ge₂Sb₂Te₅, the best-measured film, while one laboratory's films and two Te-rich glasses mostly read high. It followed the changes among bulk Ge–Ga–Se glasses, but among like tellurides it did worse than assuming none. Other temperatures are unchecked, and many such glasses soften or crystallise below 600 K.", "at_300_k_w_per_m_k": 0.179, "along_x_y_and_z_at_300_k_w_per_m_k": [0.149, 0.185, 0.202], "by_temperature_w_per_m_k": {"100 K": 0.162, "150 K": 0.172, "200 K": 0.176, "250 K": 0.178, "300 K": 0.179, "400 K": 0.18, "500 K": 0.18, "600 K": 0.181}}, "dielectric_response": {"method": "Perturbation theory in r²SCAN+rVV10 by our DFT code, on one shifted k-point, with the ions' part from the harmonic modes at Γ. One soft mode can dominate that part in a cell.", "known_error": "These weren't checked against measurements, and defect levels in a quenched cell's gap can inflate them. In 99 chalcogenide cells the electronic constant was a median 6% above that of a method in VASP, and the static one 9%. In this cell, the program warned that the k-points may be too few for this response.", "electronic_dielectric_constant": 12.7, "static_dielectric_constant": 24.1, "mean_born_charges_e": {"Ge": 2.42, "Se": -2.07, "Te": -1.4}}, "run_times": ["r²SCAN+rVV10 relaxation, perturbation theory with a field and Allen–Feldman sums in our DFT code (100 atoms): 1,143 s on 16 vCPUs (AMD EPYC)."]}